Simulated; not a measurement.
{"formula": "Am2O2Br", "space_group": "C2/m", "property": "magnetic ordering temperature, exchange couplings and magnons", "method": {"name": "r²SCAN linear response, with a classical Monte Carlo", "program": "The DFT code and UppASD 6.0.2", "known_error": "Our tests had too few crystals with such spins to give its error, but a weak ferromagnet's temperature can be over ten times too high."}, "notes": ["These values belong to the calculated collinear order, which may well not be the real one, and another order would have others.", "The spins are turned slightly, with all the electrons free to relax, and the energy is mapped on E = −Σ J e·e over pairs of unit vectors, so a positive J favours parallel spins.", "The response is on a k-mesh of 450 points, with 112 empty bands and a smearing of 0.1 eV.", "The Curie–Weiss temperature is much rougher than an ordering temperature, and can have the wrong sign where couplings compete.", "An element's sites are numbered as they come in the structure.", "The remaining notes are on the crystal's structure and ground state.", "Nearly all the compounds of Am from which the hull is built are copies of like elements' compounds, so a missing competing phase is likelier than usual.", "A partly filled 5f shell has several states in r²SCAN, and a calculation can end in one that is up to 0.1 eV per atom above the lowest, with another gap and another ranking of the magnetic orders. In our tests, r²SCAN's volumes for metals with moments on americium ran from 4 to 15% too large. In our tests against measurement, r²SCAN bound trivalent americium too weakly, by about 0.8 eV for each Am atom, and tetravalent by 0.4. So it can make americium divalent where it really isn't.", "The ground state's moments on americium are the spins alone, without the orbital moments that spin–orbit coupling brings. In trivalent americium, the usual kind, the orbital moment cancels the spin, so americium may really have no moment.", "DFT can miss strong correlation in the 5f bands of americium, so the real states at the Fermi level may be quite different.", "Without a U, r²SCAN can turn an insulating oxide or halide with moments into a metal.", "r²SCAN can give a metal moments that are too large, or that the real one lacks, and can choose the wrong order."], "caution": "Some of these results are doubtful; see the notes after them.", "structure": {"cell": {"a": 12.902, "b": 3.959, "c": 9.73, "beta": 122.3}, "sites": [["Am", "4i", 0.0378, 0, 0.3019], ["Am", "4i", 0.3378, 0, 0.9371], ["O", "4i", 0.1516, 0, 0.9293], ["O", "4i", 0.4561, 0, 0.8204], ["Br", "4i", 0.3298, 0, 0.3773]], "relaxed_in": "r²SCAN", "starting_structure": "a guess, made by putting other elements into another crystal's structure, with its cell estimated from like compounds, by learned potentials and a fit to DFT's volumes"}, "values": {"curie_temperature_K": null}, "ground_state": {"method": "r²SCAN", "program": "dft", "energy_above_hull_meV_per_atom": 0, "magnetic_order": "ferromagnetic", "kind_of_order_is_decided_in_this_method": false}, "notes_on_the_results": {"notes": ["Because of the f moments of Am, none of the figures below is given as a value.", "An oxide or a halide without a gap is often a false metal, whose couplings can be far from the real crystal's.", "In this calculation it is a metal. Its spins are Am1 6.67 and Am2 6.32 μB, with what they induce around them. Spin–orbit coupling is left out, and the functional describes the f moments of Am badly, so what follows may be far from the truth.", "The chief couplings in meV, each with the first atom's number of such neighbours: Am1–Am2 +2.6 (2 at 3.66 Å), +8.6 (2 at 3.99 Å), +15.6 (1 at 4.11 Å); Am2–Am2 +6.9 (2 at 3.68 Å), +0.2 (1 at 3.68 Å), +4.1 (2 at 3.96 Å); Am1–Am1 +5.9 (2 at 3.96 Å), +2.6 (1 at 4.45 Å).", "All of one atom's couplings add up to: Am1 +58.7, Am2 +61.9 meV. The model fades them out between 7 and 14 Å, and each sum is of the faded ones, though the chief couplings are given whole.", "In the model this order is stable against every small turn, so no spiral, canting or other order lies lower.", "In a classical Monte Carlo (UppASD) it orders at 167 K, against 233 K in mean field. The Curie–Weiss temperature is +233 K.", "Magnons, by UppASD's linear spin-wave theory without anisotropy: their band is 28 meV wide, and the stiffness D of ħω = Dq² is 46 meV Å², the geometric mean of three principal values that run from 24 to 70. That is an exchange stiffness A of 2.3 pJ/m. The higher magnons would be broadened by the electrons' spin flips.", "The remaining notes are on the crystal's structure and ground state.", "The magnetic order is undecided, since the lowest states are too close to rank with confidence.", "Spin–orbit coupling takes the ground state's density of states at the Fermi level from 0.52 to 0.92 per eV per atom. So large a change may come from a sharp peak, and is then unreliable."]}, "run_times": {"this_property": ["r²SCAN single point (10 atoms, 81 k-points, spin-polarised, light settings): 20 s on 4 vCPUs (AMD EPYC).", "r²SCAN single point with exchange couplings (10 atoms, 450 k-points, spin-polarised): 57 min on 16 vCPUs (Intel Xeon).", "UppASD, classical Heisenberg Monte Carlo temperature scan with the model's ground state and spin waves (4 spins and 432 couplings per cell, supercells of some thousands of spins): 21 s on 16 vCPUs (AMD EPYC).", "Together these used 15 vCPU-hours."]}}